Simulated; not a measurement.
{"material": "amorphous SiO₂/largely crystalline HfO₂ with an oxide layer of 75% Ga and 25% Sc", "family": "dipole layers between amorphous silica and largely crystalline hafnia", "design": {"dopant": "Sc", "codopant": "Ga", "share": 75}, "added_cations_1e14_per_cm2": {"Ga": 5.44, "Sc": 1.81}, "method": "Learned potentials made this structure. NEP89 quenched the two films, and PET-MAD relaxed them, and then, with every mass set to 25 u, melted the middle of the stack at 5000 K, held it at 3200 K for 4.5 ps, cooled it to 1400 K in 9 ps and then to 100 K, and relaxed it. r²SCAN at 500 eV (PAW, Γ point, dipole correction) then relaxed it for up to 12 steps, towards 0.12 eV/Å. Atoms tagged 0 stayed where the potentials put them, and those tagged 2 moved as one body. The undoped stacks' and crystalline oxides' values were calculated beforehand in the DFT code, with the same PAW files. A threshold shift is the vacuum step of a blank, which is the same stack with a layer of HfO₂, less this stack's.", "check_against_measurements": "This method missed its check: for six elements, differences between mean shifts were 0.32 V off, where 0.25 was allowed and predicting no change gives 0.44. That supports a large change's direction, and not its size. The other quantities are unchecked. No measured shift was compared for Ga. Measured with Sc alone, in other stacks: −0.05 V for a whole film of its oxide, with fixed charge taken out (Adachi et al., ECS Transactions 11(4), 157, 2007).", "limits": "There is no silicon channel, gate metal or fixed charge, and the layer was put at the interface by hand. The potentials have no explicit long-range electrostatics. PET-MAD's energies favour large dipoles more than r²SCAN's do, so it probably exaggerates differences between layers. The slab's free faces can set its gap. The melt's height is fixed by an assumed volume for each oxide, which the added thickness mostly repeats.", "note": "This is one small glass. Its step scatters from glass to glass by 0.6 to 1.2 V, depending on the layer, so only the mean of many is a prediction. A state's shares are as the DFT code divides it among the atoms, and another division would give other shares.", "zero_of_the_shifts": "The blank only adds HfO₂ to HfO₂, which should shift nothing, yet its vacuum step lies 0.26 ± 0.05 V from that of the stack with no layer, for an unknown cause. So the zero of these shifts is unsure by about that much, and those from the blank were mostly more negative than the measured ones.", "threshold_shift_of_all_cells_V": {"mean": 0.043, "standard_error": 0.068, "cells": 127, "mean_from_the_stack_with_no_layer": 0.308}, "r2SCAN": {"vacuum_step_hafnia_less_silica_eV": -0.88, "slab_gap_eV": 4.022, "highest_filled_state_shares": {"O": 0.94, "Si": 0.0, "Hf": 0.03, "Sc": 0.01, "Ga": 0.01}, "lowest_empty_state_shares": {"O": 0.52, "Si": 0.05, "Hf": 0.05, "Sc": 0.14, "Ga": 0.24}, "threshold_shift_V": -0.69, "largest_force_left_eV_per_angstrom": 0.112, "dopants": {"Ga": {"effective_coordination_number": 3.9, "oxygen_bond_angstrom": 1.843, "share_of_its_oxygens_on_Si": 0.53, "share_of_its_oxygens_on_Hf": 0.53}, "Sc": {"effective_coordination_number": 5.35, "oxygen_bond_angstrom": 2.153, "share_of_its_oxygens_on_Si": 0.1, "share_of_its_oxygens_on_Hf": 0.9}}, "Si_O_Si_bridges": 43, "oxygens_on_one_Si": 11, "O_O_bonds": 0}, "structure_from_the_learned_potentials": {"cell_angstrom": [10.5, 10.5, 28.0], "elements": "O Si Si O O Si Si O O Si O O O O O O Si Si O O O O O Si O O O O O Si O O Si Si Si O O O O O Si O Si O O Si O Si O O O O O O Si Si Si O Si O Si O O O O O Si Si Si O O O O O O O Hf O O Hf Hf O Hf O Hf O O Hf O O O Hf O O Hf O Hf O O Hf O O O O Hf O O O Hf Hf O O O Hf O Hf O Hf O O O Hf O Hf O Hf O O O Hf O O Hf O O Hf O Hf O O O Hf O O O O Sc Ga O Sc Ga O Ga Ga O O O O O Ga O Ga O O", "tags": "01110110100100100000110011110000010110001101001101000110001101001101100012212112121121211212222111121122221221122221211121122112121112212211212211111111111111111111", "positions_angstrom": [[3.617, 1.126, 7.252], [0.279, 0.706, 11.609], [7.228, 0.362, 11.66], [7.842, 0.682, 10.174], [2.63, 7.328, 5.426], [6.833, 4.789, 10.616], [2.803, 2.134, 11.418], [6.095, 4.151, 5.662], [9.401, 7.916, 17.024], [1.507, 3.139, 6.048], [9.418, 0.23, 5.879], [2.106, 8.165, 9.985], [2.141, 4.634, 5.809], [0.182, 6.115, 5.871], [0.468, 5.244, 10.169], [10.441, 2.784, 5.716], [6.279, 2.517, 5.853], [1.749, 6.162, 6.202], [7.219, 9.412, 6.731], [8.988, 1.961, 7.802], [2.959, 8.746, 12.681], [7.333, 1.761, 12.613], [2.459, 2.173, 5.152], [8.832, 9.543, 6.832], [8.498, 2.097, 15.124], [4.52, 8.121, 10.982], [6.134, 6.173, 10.22], [3.232, 6.095, 11.504], [9.32, 8.074, 6.436], [2.61, 7.685, 8.521], [4.846, 8.746, 6.192], [6.202, 2.205, 7.452], [6.778, 5.261, 6.653], [8.06, 8.483, 13.611], [9.443, 6.507, 6.807], [10.336, 1.243, 10.111], [8.896, 3.864, 13.245], [1.699, 2.822, 7.643], [9.465, 6.393, 8.439], [7.808, 2.2, 5.401], [10.34, 8.094, 11.99], [6.204, 3.325, 10.092], [3.26, 8.761, 5.969], [9.391, 7.289, 10.957], [5.09, 1.649, 5.136], [9.194, 1.832, 6.177], [2.965, 1.789, 9.815], [2.716, 7.65, 11.45], [9.324, 9.931, 8.331], [8.402, 4.909, 10.343], [3.969, 6.852, 8.835], [2.619, 8.9, 7.447], [6.53, 4.688, 8.153], [0.064, 9.605, 11.547], [8.751, 2.298, 13.56], [3.077, 2.262, 8.279], [6.088, 8.315, 7.098], [6.265, 6.781, 6.608], [9.576, 5.973, 9.985], [1.848, 0.911, 11.92], [3.602, 1.123, 5.621], [4.204, 2.237, 12.205], [8.343, 5.433, 6.308], [1.749, 6.509, 7.809], [7.943, 9.653, 12.474], [9.733, 8.195, 13.573], [5.746, 3.326, 8.53], [9.114, 0.872, 9.096], [5.204, 7.35, 9.728], [5.972, 8.356, 8.731], [3.092, 10.142, 5.119], [4.138, 3.494, 8.379], [9.86, 1.377, 12.781], [0.366, 7.775, 20.858], [0.415, 9.526, 22.813], [9.516, 6.076, 18.86], [1.781, 9.524, 21.338], [1.479, 4.292, 17.265], [6.766, 9.518, 19.21], [7.03, 2.517, 21.356], [0.147, 7.784, 18.78], [5.618, 0.772, 20.868], [7.67, 5.298, 13.937], [1.512, 2.559, 19.227], [9.622, 4.268, 22.448], [4.191, 7.663, 16.739], [8.474, 9.522, 22.878], [0.035, 4.267, 18.714], [1.456, 7.727, 17.24], [8.141, 4.267, 21.07], [6.582, 3.903, 17.115], [7.03, 6.018, 21.356], [3.216, 9.522, 22.872], [8.476, 6.022, 22.878], [1.781, 2.523, 21.335], [9.446, 9.474, 19.067], [8.061, 9.534, 17.559], [6.783, 0.707, 17.243], [2.056, 6.576, 15.103], [7.033, 9.519, 21.352], [4.273, 9.441, 18.739], [7.477, 8.873, 15.059], [5.66, 2.518, 22.829], [5.614, 4.267, 20.87], [1.78, 6.024, 21.338], [2.896, 7.774, 21.054], [1.56, 6.053, 19.159], [8.144, 7.769, 21.065], [9.62, 7.77, 22.448], [5.526, 4.234, 18.824], [6.76, 5.955, 19.153], [5.616, 7.763, 20.869], [8.474, 2.517, 22.881], [9.622, 0.771, 22.447], [5.66, 6.016, 22.829], [5.408, 0.787, 18.7], [0.364, 4.273, 20.856], [8.186, 2.36, 17.174], [1.489, 0.927, 17.27], [9.306, 0.584, 17.148], [0.417, 2.523, 22.814], [2.725, 2.558, 17.597], [4.228, 5.935, 18.679], [4.363, 4.271, 22.45], [5.659, 9.52, 22.819], [2.673, 6.035, 17.312], [4.216, 2.656, 18.936], [2.898, 0.772, 21.052], [6.766, 2.497, 19.217], [4.363, 7.77, 22.45], [1.914, 3.417, 11.764], [6.769, 7.821, 17.287], [0.1, 0.733, 18.746], [2.894, 4.276, 21.054], [0.416, 6.022, 22.814], [2.716, 9.738, 17.325], [0.369, 0.777, 20.856], [4.364, 0.77, 22.449], [1.521, 9.549, 19.123], [9.498, 2.447, 18.843], [8.147, 0.77, 21.061], [5.344, 7.708, 18.732], [3.217, 2.523, 22.865], [3.217, 6.025, 22.869], [2.286, 9.48, 15.421], [6.153, 3.549, 14.36], [0.112, 7.307, 15.439], [5.885, 7.787, 15.616], [6.259, 5.96, 15.369], [8.2, 6.012, 17.323], [5.752, 2.946, 12.686], [9.063, 6.042, 15.22], [5.399, 4.338, 15.76], [4.793, 9.175, 12.508], [4.869, 8.373, 14.184], [1.173, 7.2, 12.155], [3.841, 4.226, 16.633], [9.116, 4.216, 17.208], [6.492, 4.595, 12.182], [1.766, 5.099, 11.337], [5.667, 0.002, 11.69], [3.017, 8.087, 14.58], [7.431, 7.095, 13.078], [3.969, 0.908, 17.168]]}, "structure_after_r2SCAN": {"cell_angstrom": [10.5, 10.5, 28.0], "elements": "O Si Si O O Si Si O O Si O O O O O O Si Si O O O O O Si O O O O O Si O O Si Si Si O O O O O Si O Si O O Si O Si O O O O O O Si Si Si O Si O Si O O O O O Si Si Si O O O O O O O Hf O O Hf Hf O Hf O Hf O O Hf O O O Hf O O Hf O Hf O O Hf O O O O Hf O O O Hf Hf O O O Hf O Hf O Hf O O O Hf O Hf O Hf O O O Hf O O Hf O O Hf O Hf O O O Hf O O O O Sc Ga O Sc Ga O Ga Ga O O O O O Ga O Ga O O", "tags": "01110110100100100000110011110000010110001101001101000110001101001101100012212112121121211212222111121122221221122221211121122112121112212211212211111111111111111111", "positions_angstrom": [[3.617, 1.126, 7.252], [0.306, 0.65, 11.569], [7.229, 0.307, 11.599], [7.835, 0.657, 10.122], [2.63, 7.328, 5.426], [6.84, 4.778, 10.595], [2.801, 2.118, 11.409], [6.095, 4.151, 5.662], [9.45, 7.746, 16.883], [1.507, 3.139, 6.048], [9.418, 0.23, 5.879], [2.102, 8.16, 9.979], [2.141, 4.634, 5.809], [0.182, 6.115, 5.871], [0.484, 5.196, 10.148], [10.441, 2.784, 5.716], [6.279, 2.517, 5.853], [1.749, 6.162, 6.202], [7.219, 9.412, 6.731], [8.988, 1.961, 7.802], [2.948, 8.714, 12.639], [7.363, 1.698, 12.529], [2.459, 2.173, 5.152], [8.832, 9.543, 6.832], [8.533, 1.985, 15.036], [4.521, 8.098, 10.963], [6.153, 6.164, 10.193], [3.244, 6.06, 11.46], [9.32, 8.074, 6.436], [2.61, 7.685, 8.521], [4.846, 8.746, 6.192], [6.202, 2.205, 7.452], [6.778, 5.261, 6.653], [8.082, 8.413, 13.531], [9.443, 6.507, 6.807], [10.35, 1.222, 10.088], [8.909, 3.778, 13.139], [1.699, 2.822, 7.643], [9.465, 6.393, 8.439], [7.808, 2.2, 5.401], [10.368, 8.052, 11.948], [6.219, 3.3, 10.08], [3.26, 8.761, 5.969], [9.416, 7.244, 10.927], [5.09, 1.649, 5.136], [9.194, 1.832, 6.177], [2.963, 1.779, 9.804], [2.735, 7.614, 11.419], [9.324, 9.931, 8.331], [8.408, 4.876, 10.324], [3.969, 6.852, 8.835], [2.619, 8.9, 7.447], [6.53, 4.688, 8.153], [0.1, 9.549, 11.474], [8.766, 2.221, 13.483], [3.077, 2.262, 8.279], [6.088, 8.315, 7.098], [6.265, 6.781, 6.608], [9.594, 5.925, 9.967], [1.869, 0.872, 11.893], [3.602, 1.123, 5.621], [4.209, 2.201, 12.183], [8.343, 5.433, 6.308], [1.749, 6.509, 7.809], [7.929, 9.584, 12.4], [9.752, 8.161, 13.51], [5.746, 3.326, 8.53], [9.119, 0.869, 9.085], [5.214, 7.336, 9.717], [5.972, 8.356, 8.731], [3.092, 10.142, 5.119], [4.138, 3.494, 8.379], [9.881, 1.285, 12.739], [0.477, 7.552, 20.671], [0.526, 9.303, 22.626], [9.599, 5.869, 18.726], [1.892, 9.302, 21.151], [1.527, 4.052, 17.068], [6.841, 9.297, 19.021], [7.14, 2.295, 21.17], [0.187, 7.582, 18.625], [5.729, 0.55, 20.681], [7.7, 5.223, 13.853], [1.623, 2.336, 19.036], [9.732, 4.046, 22.262], [4.166, 7.637, 16.531], [8.584, 9.299, 22.691], [0.134, 4.055, 18.554], [1.463, 7.424, 17.086], [8.252, 4.045, 20.883], [6.676, 3.876, 16.948], [7.14, 5.796, 21.169], [3.327, 9.3, 22.686], [8.586, 5.799, 22.691], [1.891, 2.301, 21.148], [9.518, 9.284, 18.899], [8.123, 9.343, 17.371], [6.813, 0.504, 17.06], [2.153, 6.336, 14.963], [7.144, 9.297, 21.165], [4.331, 9.238, 18.616], [7.512, 8.79, 14.99], [5.77, 2.295, 22.642], [5.725, 4.045, 20.683], [1.89, 5.802, 21.151], [3.006, 7.552, 20.867], [1.663, 5.792, 18.984], [8.255, 7.547, 20.878], [9.73, 7.548, 22.261], [5.601, 4.051, 18.648], [6.847, 5.755, 19.008], [5.726, 7.541, 20.683], [8.585, 2.295, 22.695], [9.732, 0.548, 22.26], [5.771, 5.794, 22.642], [5.458, 0.568, 18.508], [0.475, 4.05, 20.67], [8.227, 2.19, 17.087], [1.542, 0.702, 17.076], [9.338, 0.415, 17.002], [0.528, 2.301, 22.627], [2.79, 2.317, 17.382], [4.341, 5.743, 18.381], [4.474, 4.049, 22.264], [5.77, 9.298, 22.632], [2.702, 5.765, 17.102], [4.318, 2.439, 18.692], [3.009, 0.549, 20.865], [6.869, 2.303, 18.99], [4.474, 7.548, 22.264], [1.917, 3.395, 11.781], [6.804, 7.59, 17.12], [0.173, 0.53, 18.567], [3.005, 4.054, 20.867], [0.526, 5.799, 22.628], [2.764, 9.485, 17.154], [0.48, 0.555, 20.669], [4.475, 0.548, 22.262], [1.606, 9.317, 18.92], [9.59, 2.244, 18.714], [8.257, 0.548, 20.875], [5.416, 7.532, 18.587], [3.328, 2.3, 22.678], [3.328, 5.802, 22.683], [2.045, 9.16, 15.304], [6.259, 3.377, 14.276], [0.22, 7.218, 15.322], [5.896, 7.678, 15.479], [6.15, 5.864, 15.114], [8.268, 5.802, 17.225], [5.789, 2.879, 12.599], [9.096, 5.931, 15.11], [5.439, 4.212, 15.602], [4.771, 9.184, 12.454], [4.886, 8.365, 14.095], [1.187, 7.13, 12.133], [3.867, 3.977, 16.409], [9.197, 4.019, 17.082], [6.462, 4.573, 12.144], [1.756, 5.082, 11.354], [5.658, -0.012, 11.622], [3.065, 7.906, 14.506], [7.479, 7.025, 12.99], [4.016, 0.636, 16.967]]}, "run_times": ["melt and quench of 2 cells with the learned potential PET-MAD, 64 runs (164 atoms): 2,055 to 5,384 s each on 4 vCPUs (AMD EPYC, Intel Xeon).", "r²SCAN relaxation, 128 runs (164 atoms): 103 to 858 s each on 16 vCPUs (AMD EPYC, Intel Xeon).", "HSE06 single point, 4 runs (164 atoms): 388 to 704 s each on 16 vCPUs (AMD EPYC, Intel Xeon)."]}